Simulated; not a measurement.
{"formula": "CaY2Ag3In3", "space_group": "Amm2", "property": "optical response and colour of a metal", "method": {"name": "r²SCAN", "program": "dft", "known_error": "In our tests on 21 metals, its reflectance near 633 nm missed the measured one by 4 percentage points in the median, but by 19 to 28 in copper, TiN and AuAl₂, and in an earlier test by 38 in VN."}, "notes": ["The spectrum is that of independent particles, without local fields or spin–orbit coupling. The free electrons' damping isn't calculated, but taken as 0.1 eV. The transitions between bands are smeared by 0.1 eV, and their lifetimes, which would smooth peaks and dips, are left out.", "A reflectance is a flat surface's at normal incidence, and the colour is that of its mirror reflection in daylight. They and ε are means over polarisations. The film is free-standing and has that mean ε, and the sunlight is AM1.5G. The sphere is far smaller than the wavelength, and a value for a range is a mean over photon energy. The dip is the lowest clear local minimum from 390 to 750 nm, and its place is only rough.", "r²SCAN puts the filled d bands of Ag too high, so any transitions from them begin too low, in a true metal by some tenths of an eV.", "The lowest plasmon is taken as the first energy at which ε₁ rises through zero with an ε₂ under 2, or under 5 if that zero is sharp. The strongest peak of energy loss can lie far higher. Over 8 eV ε₁ often grazes zero, so the plasmon can be many eV wide, and another zero could have counted. Its energy hasn't been tested against measurement."], "structure": {"cell": {"a": 3.84, "b": 13.769, "c": 7.962}, "sites": [["Ca", "2a", 0, 0, 0], ["Y", "4d", 0, 0.2003, 0.3996], ["Ag", "2a", 0, 0, 0.6006], ["Ag", "4e", 0.5, 0.1677, 0.1016], ["In", "2b", 0.5, 0, 0.3355], ["In", "4e", 0.5, 0.1342, 0.7332]], "relaxed_in": "r²SCAN", "starting_structure": "a calculated one from the Open Quantum Materials Database"}, "values": {"unscreened_plasma_energy_of_free_electrons_eV": 3.69, "least_unscreened_plasma_energy_over_polarisations_eV": 2.67, "polarisation_of_plasmon_and_onset": "along a", "lowest_plasmon_eV": 11.03, "interband_onset_eV": null, "reflectance_percent": {"450 nm": 50, "550 nm": 52, "633 nm": 59, "650 nm": 60}, "permittivity_at_633_nm": {"ε1": -4.5, "ε2": 19}, "dip_in_reflectance": {"wavelength_nm": 490, "reflectance_percent": 48}, "interband_ε2": {"0.5 eV": 27, "0.75 eV": 41, "1 eV": 45, "1.25 eV": 34, "1.5 eV": 24, "2 eV": 18, "3 eV": 14, "5 eV": 4.1}, "plasmonic_quality_−ε1/ε2_at_633_nm": 0.23, "colour_CIELAB": {"L*": 78, "a*": 5, "b*": 4, "C*": 6}, "sunlight_absorbed_by_an_opaque_piece_percent": 41, "daylight_through_a_10_nm_film_percent": 28, "width_of_hyperbolic_range_eV": 0.0, "absorption_of_a_small_sphere_in_water_um2_per_um3": {"400 to 700 nm": 18, "700 to 1350 nm": 4.8}, "mean_interband_ε2_from_800_to_2500_nm": 36}, "ground_state": {"method": "r²SCAN", "program": "dft", "energy_above_hull_meV_per_atom": 10, "magnetic_order": "none"}, "notes_on_the_results": {"notes": ["The free electrons' plasma energy is 3.69 eV (5.1 along a, 2.7 along b and 2.7 along c). The plasmon is given for light polarised along a, where the crystal conducts best. That polarisation's ε₁ first rises through zero at 2.46 eV, but with an ε₂ of 9.8 that is too damped to count as a plasmon. The lowest zero that is sharp, or has little loss, is the plasmon at 11.03 eV.", "Up to 8 eV, the mean ε₂ of the transitions between bands has a local peak of 50 at 0.9 eV. For light polarised along a, the ε₂ of the transitions between bands is already over 1 at 0.3 eV, the lowest energy that is looked at, so no onset is given. A clear window, in which it stays under 1 just above the plasmon, is looked for only where the plasmon lies under 5 eV.", "At 633 nm, by axis, ε is −7.2 + 11i along a, −6.4 + 24i along b and 0.29 + 22i along c. Depending on the polarisation, it reflects 61% along a, 62% along b and 55% along c, a contrast of 7 points.", "The absorption of a small sphere of it in water has no strong, clear peak between 0.5 and 5 eV, but rises to 126 μm² per μm³ by 5 eV. The sphere's plasmon needs ε₁ near −3.5 and a small ε₂.", "From 0.36 eV to 1.19 eV, ε₁ is negative for one polarisation and positive for another, and that is the widest of several such stretches. But to count as hyperbolic it has to be larger in size than ε₂ in both, and no such range is 0.05 eV wide. Within that stretch it comes nearest at 0.64 eV, where ε is −22 + 25i along a, 22 + 46i along b and 28 + 34i along c."]}, "run_times": {"this_property": ["r²SCAN single point with independent-particle optics (9 atoms, 288 k-points, 144-point k-mesh for the optics, 141 bands, k·p interpolation between the k-points): 2.7 min on 4 vCPUs (AMD EPYC)."]}}